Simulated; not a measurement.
{"material": "amorphous Ge₁₃Sb₉Te₇₈", "nominal_atomic_percent": {"Ge": 13.0, "Sb": 9.0, "Te": 78.0}, "how_its_cells_were_made": "A learned potential (a NEP) cooled 6 melts of about 100 atoms (starting temperature 1200 K) at 0.7 K/ps, under 0.3 GPa, and another, PET-MAD, annealed them. VASP, in r²SCAN+rVV10 without spin, then relaxed each glass's atoms and volume at 0 K. The melts were cooled under a load, which was chosen to bring six trial glasses near their measured densities. So fast a quench leaves more disorder than a real glass has, and the composition may really crystallise or unmix.", "cell": "Number 1 of 6. One cell's values scatter about the glass's.", "atoms_in_the_cell": {"Ge": 13, "Sb": 8, "Te": 76}, "structure": {"method": "A learned potential's quench, last relaxed in r²SCAN+rVV10 by our DFT code.", "cubic_cell_side_angstrom": 15.09, "positions_angstrom": {"Ge": [[4.06, 6.59, 9.52], [12.43, 12.43, 7.9], [13.52, 7.84, 3.03], [12.02, 5.0, 14.18], [9.84, 1.95, 14.95], [5.9, 6.39, 3.03], [2.13, 6.94, 2.28], [9.43, 2.11, 3.85], [11.64, 11.73, 14.13], [0.14, 7.6, 9.79], [14.01, 5.16, 6.91], [0.57, 3.94, 13.99], [13.68, 10.91, 10.88]], "Sb": [[7.74, 12.95, 9.54], [11.14, 0.93, 7.37], [3.15, 13.93, 5.98], [7.5, 12.71, 5.48], [9.49, 5.62, 11.26], [2.52, 6.93, 6.28], [0.7, 0.45, 14.02], [13.95, 13.62, 11.01]], "Te": [[6.35, 6.02, 0.44], [14.74, 2.43, 0.82], [11.23, 7.09, 2.04], [12.95, 13.98, 13.72], [4.89, 11.72, 6.01], [8.82, 0.26, 11.86], [3.38, 1.55, 14.79], [0.0, 5.82, 3.57], [3.74, 5.12, 3.64], [0.35, 2.32, 11.93], [3.08, 12.16, 3.06], [11.44, 12.99, 5.53], [12.15, 4.49, 1.68], [3.71, 14.68, 8.75], [12.31, 9.99, 8.83], [14.85, 7.71, 7.15], [3.76, 8.72, 8.09], [6.36, 2.92, 1.47], [5.82, 8.89, 3.86], [7.82, 2.08, 9.87], [0.14, 11.08, 4.24], [7.97, 7.8, 10.13], [4.66, 0.75, 4.56], [10.47, 3.18, 9.06], [3.87, 9.48, 14.81], [10.05, 6.71, 13.82], [5.2, 13.4, 13.14], [4.48, 0.84, 12.32], [5.25, 4.83, 7.9], [8.8, 11.16, 1.65], [9.1, 3.77, 1.71], [7.92, 5.59, 4.56], [7.54, 2.95, 5.44], [12.78, 6.92, 10.36], [12.58, 9.41, 4.92], [11.28, 2.81, 12.92], [1.01, 9.9, 10.72], [2.33, 1.26, 3.06], [6.35, 14.16, 0.49], [7.5, 0.02, 6.9], [2.8, 7.37, 13.25], [1.36, 3.74, 6.24], [7.03, 4.25, 11.44], [11.2, 13.84, 9.72], [11.61, 5.28, 5.66], [10.75, 7.78, 6.41], [7.43, 1.63, 14.03], [13.87, 1.44, 8.05], [2.96, 2.69, 8.21], [2.56, 8.86, 4.24], [8.84, 14.83, 2.93], [1.71, 5.51, 10.14], [14.73, 9.54, 1.51], [8.37, 10.95, 11.58], [1.11, 11.1, 7.03], [8.6, 9.48, 3.87], [6.56, 8.72, 14.76], [5.51, 11.76, 1.7], [14.37, 6.17, 13.85], [7.58, 6.65, 7.58], [14.88, 13.38, 7.93], [1.75, 13.16, 12.09], [0.4, 1.28, 5.17], [9.16, 12.61, 13.64], [11.88, 2.1, 4.68], [4.93, 12.3, 9.63], [12.5, 9.67, 12.84], [8.58, 11.09, 7.54], [1.38, 13.37, 1.17], [11.66, 10.86, 1.54], [5.35, 7.41, 11.69], [13.77, 13.58, 4.14], [13.36, 4.18, 9.34], [10.91, 14.96, 1.1], [3.12, 4.58, 14.3], [0.99, 11.51, 14.19]]}}, "density": {"method": "The volume that VASP's r²SCAN+rVV10 gave after the learned potential's quench.", "known_error": "It was about 4% under the measured density in 32 chalcogenide glasses and films.", "g_per_cm3": 5.61}, "thermal_conductivity": {"method": "Calculated by the harmonic theory of Allen and Feldman, in r²SCAN+rVV10 without spin, by our plane-wave PAW DFT code. That relaxed the cell's atoms again at its volume, to 0.003 eV/Å, and found its force constants by perturbation theory, at 300 eV and Γ. They were interpolated to 4×4×4 wavevectors. The long-ranged forces of the Born charges are left out in this cell, where the filled and empty levels at that k-point, which may be a defect's, lie within 0.5 eV, and the levels there are smeared by 0.05 eV. A mode's diffusivity sums its couplings to the others by the heat flux, and we gave that sum's delta function a Gaussian's standard deviation of 0.27 meV, which is four spacings of the lower half of the modes. The modes have Bose–Einstein statistics, and the structure is frozen at every temperature. Anharmonicity, the long free paths of sound waves, any electrons' heat and a film's interfaces are left out.", "known_error": "It usually reads low, and it failed its check on changes. For about 35 chalcogenide glasses and films at room temperature, it gave a median of about 0.75 of the measured value, and 0.6 to 1.15 for eight in ten. Most bulk selenides read about 0.7, as did Ge₂Sb₂Te₅, the best-measured film, while one laboratory's films and two Te-rich glasses mostly read high. It followed the changes among bulk Ge–Ga–Se glasses, but among like tellurides it did worse than assuming none. Other temperatures are unchecked, and many such glasses soften or crystallise below 600 K.", "cautions": ["Some of these results are doubtful; see the notes after them."], "at_300_k_w_per_m_k": 0.131, "along_x_y_and_z_at_300_k_w_per_m_k": [0.121, 0.136, 0.136], "by_temperature_w_per_m_k": {"100 K": 0.125, "150 K": 0.129, "200 K": 0.13, "250 K": 0.131, "300 K": 0.131, "400 K": 0.131, "500 K": 0.132, "600 K": 0.132}, "notes_on_the_results": {"cautions": ["In this cell, some interpolated modes away from Γ are imaginary, and are left out."]}}, "run_times": ["r²SCAN+rVV10 relaxation, perturbation theory and Allen–Feldman sums in our DFT code (97 atoms): 2,841 s on 16 vCPUs (AMD EPYC)."]}